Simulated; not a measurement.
{"formula": "CsReCl2F6", "space_group": "P2_1/c", "property": "electric field gradients and quadrupole couplings", "method": {"name": "r²SCAN", "program": "dft", "known_error": "In our tests on 74 crystals, none a known magnet or with a U, 83 quadrupole couplings lay typically 10% from the measured ones, but small ones can be far off, and in four salts with nearly degenerate d orbitals Fe's Mössbauer splittings were mostly 1.6 to 3 times too large."}, "notes": ["The gradients are for atoms at rest. Vzz is the tensor's principal value of largest size. A coupling is the size of eQVzz/h, for the isotope's tabulated quadrupole moment Q (Stone, IAEA, INDC(NDS)-0833, 2021). A site's number counts its element's sites in the structure's order. The gradients are calculated with harder PAW data than usual, which can change the gradients at elements other than Re by about a tenth.", "Spin–orbit coupling is left out, which can move the gradients at and beside Re. In our tests it moved some heavy elements' by next to nothing, and Bi's in Bi₂Se₃ by over half.", "The gradients are those of the magnetic state, whose order, uneven filling of the orbitals or slight distortion can give a site a gradient or an asymmetry that the structure's symmetry forbids. Where it makes a site's atoms differ, the largest is given. An NQR line leaves out the hyperfine field of that order, which would split it.", "The remaining notes are on the crystal's structure and ground state.", "The magnetic orders were compared without spin–orbit coupling, which is strong on Re, and can change which is lowest.", "r²SCAN can choose the wrong magnetic order, or give one to a crystal that really has none."], "caution": "Some of these results are doubtful; see the notes after them.", "structure": {"cell": {"a": 7.946, "b": 6.863, "c": 9.168, "beta": 122.56}, "sites": [["Cs", "2a", 0, 0, 0], ["Re", "2d", 0.5, 0, 0.5], ["Cl", "4e", 0.1086, 0.0113, 0.6248], ["F", "4e", 0.2834, 0.1854, 0.4068], ["F", "4e", 0.318, 0.703, 0.9496], ["F", "4e", 0.4454, 0.5198, 0.7742]], "relaxed_in": "r²SCAN", "starting_structure": "a calculated one from the Alexandria database"}, "values": {"sites": {"Cs": {"Vzz_1e21_V_per_m2": -6.71, "asymmetry": 0.63, "isotope": "133Cs", "quadrupole_coupling_size_MHz": 0.556, "highest_NQR_line_MHz": 0.114}, "Re": {"Vzz_1e21_V_per_m2": -30.5, "asymmetry": 0.29, "Vzz_axis": "at 76° to its shortest bond (to F)", "isotope": "187Re", "quadrupole_coupling_size_MHz": 1429, "highest_NQR_line_MHz": 422}, "Cl": {"Vzz_1e21_V_per_m2": 55.5, "asymmetry": 0.04, "isotope": "35Cl", "quadrupole_coupling_size_MHz": 110, "highest_NQR_line_MHz": 54.9}, "F1": {"Vzz_1e21_V_per_m2": 11.6, "asymmetry": 0.05}, "F2": {"Vzz_1e21_V_per_m2": 9.03, "asymmetry": 0.91}, "F3": {"Vzz_1e21_V_per_m2": 8.75, "asymmetry": 0.89}}}, "ground_state": {"method": "r²SCAN", "program": "dft", "energy_above_hull_meV_per_atom": 51, "magnetic_order": "ferromagnetic", "kind_of_order_is_decided_in_this_method": false}, "notes_on_the_results": {"notes": ["By Löwdin's projections, Re's d orbitals hold 4.42 electrons, and dxy + dx²−y² − (dxz + dyz)/2 − dz² is −0.59, with z along the axis of Vzz. These counts move charge from anions to cations, so they compare only between sites with like neighbours, and to about 0.03 electron. A positive imbalance makes Vzz more positive, but uneven p orbitals, which aren't counted, often outweigh it.", "Where the asymmetry is near 1, Vzz's sign and axis say little.", "The remaining notes are on the crystal's structure and ground state.", "The crystal's relaxation moved far from the starting structure.", "The magnetic order is undecided, since the lowest states are too close to rank with confidence.", "Without a U, the gap in r²SCAN of a compound with moments on an open d shell can be several times too narrow."]}, "run_times": {"this_property": ["r²SCAN single point with electric field gradients (20 atoms, 90 k-points, spin-polarised, 800 eV cutoff): 99 s on 16 vCPUs (Intel Xeon).", "r²SCAN single point (20 atoms, 90 k-points, spin-polarised): 49 s on 16 vCPUs (Intel Xeon).", "Together these used 39 vCPU-minutes."]}}